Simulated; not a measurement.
{"formula": "TlPdTc2O8", "space_group": "P-1", "property": "magnetic ordering temperature, exchange couplings and magnons", "method": {"name": "r²SCAN linear response, with a classical Monte Carlo", "program": "The DFT code and UppASD 6.0.2", "known_error": "On insulators it came within a fifth of the measured ordering temperature for 10 of 16 in our first test, but within a quarter for only 3 of 11 in a second, where it gave 0.5 to 5 times the measured one."}, "notes": ["These values belong to the calculated collinear order, which may well not be the real one, and another order would have others.", "The spins are turned slightly, with all the electrons free to relax, and the energy is mapped on E = −Σ J e·e over pairs of unit vectors, so a positive J favours parallel spins.", "The response is on a k-mesh of 84 points, with 252 empty bands and a smearing of 0.05 eV.", "The model leaves out anisotropy, which can hold a collinear order against a small gain.", "The Curie–Weiss temperature is much rougher than an ordering temperature, and can have the wrong sign where couplings compete.", "A coupling's neighbours are the number of such pairs that an atom of its first site has, on average.", "With the same couplings, quantum spins S would have mean-field and Curie–Weiss temperatures (S + 1)/S times as large as these classical ones.", "The values leave out spin–orbit coupling.", "The remaining notes are on the crystal's structure and ground state.", "r²SCAN can choose the wrong magnetic order, or give one to a crystal that really has none."], "caution": "Some of these results are doubtful; see the notes after them.", "structure": {"cell": {"a": 4.922, "b": 5.016, "c": 8.694, "alpha": 87.54, "beta": 79.23, "gamma": 73.06}, "sites": [["Tl", "1a", 0, 0, 0], ["Pd", "1b", 0, 0, 0.5], ["Tc", "2i", 0.3786, 0.4301, 0.2716], ["O", "2i", 0.1517, 0.7739, 0.2898], ["O", "2i", 0.2714, 0.575, 0.7333], ["O", "2i", 0.2864, 0.2259, 0.4275], ["O", "2i", 0.3682, 0.2856, 0.0978]], "relaxed_in": "r²SCAN", "starting_structure": "a calculated one from the Alexandria database"}, "values": {"neel_temperature_K": null, "mean_field_temperature_K": null, "curie_weiss_temperature_K": -148, "model_keeps_the_order": false, "magnon_bandwidth_meV": null, "mean_spins_with_what_they_induce_μB": {"Pd": 0.63}, "chief_couplings": [{"pair": "Pd–Pd", "distance_Å": 4.92, "neighbours": 2, "spins": "parallel", "J_meV": -0.13}, {"pair": "Pd–Pd", "distance_Å": 5.02, "neighbours": 2, "spins": "opposed", "J_meV": -20.7}, {"pair": "Pd–Pd", "distance_Å": 5.92, "neighbours": 2, "spins": "opposed", "J_meV": 0.41}, {"pair": "Pd–Pd", "distance_Å": 9.16, "neighbours": 2, "spins": "parallel", "J_meV": -0.14}, {"pair": "Pd–Pd", "distance_Å": 10.03, "neighbours": 2, "spins": "parallel", "J_meV": 2.3}]}, "ground_state": {"method": "r²SCAN", "program": "dft", "energy_above_hull_meV_per_atom": 42, "magnetic_order": "antiferromagnetic"}, "notes_on_the_results": {"notes": ["In this calculation it is an insulator.", "All of one atom's couplings add up to: Pd +42.8 meV. In such a sum each counts as positive where it favours this order. The model fades them out between 7 and 14 Å, and each sum is of the faded ones, though the chief couplings are given whole. In the model, parallel spins lie 41 meV per spin above this order, with the structure held.", "Cooled in UppASD, the model ends in another collinear order, 1.3 meV per spin below this order. That gain is 5.6% of the cooled state's energy. In that state the Pd–Pd pairs at 4.92 Å that are parallel in this order have a mean cosine of −1.00, and the Pd–Pd pairs at 5.92 Å that are opposed in this order have a mean cosine of +1.00.", "In a classical Monte Carlo (UppASD) the cooled state orders at 39 K, against 175 K in mean field. Since that state isn't the collinear order that was calculated, neither of its temperatures is given as a value. In one direction its order has next to no stiffness, since its layers or chains are hardly coupled or since couplings cancel, and a lone layer or chain of such spins never quite orders. So the Monte Carlo's figure is only an estimate: the temperature at which the order spreads across the finite sample that was simulated, or across one of its layers. Whether and where the real crystal orders would depend on its anisotropy and on quantum fluctuations, which are left out.", "The remaining notes are on the crystal's structure and ground state.", "The crystal's relaxation began in space group C2/m with 12 atoms in the primitive cell, and didn't keep that symmetry.", "Against the structure on which the magnetic orders were first compared, the lowest one's relaxation strains the crystal by up to 6.7% and shifts atoms by up to 0.65 Å.", "Without a U, the gap in r²SCAN of a compound with moments on an open d shell can be several times too narrow."]}, "run_times": {"this_property": ["r²SCAN single point (24 atoms, 48 k-points, spin-polarised, light settings): 14 s on 16 vCPUs (Intel Xeon).", "r²SCAN single point with exchange couplings (24 atoms, 84 k-points, spin-polarised): 19 min on 16 vCPUs (Intel Xeon).", "UppASD, classical Heisenberg Monte Carlo temperature scan with the model's ground state (2 spins and 56 couplings per cell, supercells of some thousands of spins): 42 s on 16 vCPUs (AMD EPYC).", "Together these used 5.3 vCPU-hours."]}}